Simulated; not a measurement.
{"formula": "Hf4InGaC2", "space_group": "P-6m2", "property": "orbital make-up of the electronic states", "method": {"name": "r²SCAN, with Löwdin's projections of the states", "program": "our DFT code", "known_error": "In our tests on 61 crystals, our DFT code and VASP agreed within 0.05 eV on a centre and 1 point on a share nine times in ten, but another choice of orbitals often changes a share by 10 to 60% of itself, and typically moves a centre by 0.1 eV, or by 0.3 for an early metal's d and 0.7 for a metal's p."}, "notes": ["Our DFT code projects the states on free atoms' orbitals, made orthogonal by Löwdin's method, and our own script averages over energy, so counts and shares are approximate.", "A shell's centre is the mean energy of the middle 80% of its filled states, over all its element's atoms, and its marks are the means around their 10% and 90% points. Its count includes its share of the bonds, so a formally empty shell has one too.", "Energies are from the Fermi level, and states are counted down to −17 eV. A shell may have gaps between its marks, so its centre is a mean and needn't be a level. Weight in a distant band can pull a mark far out, and the centre too.", "Densities of states are of both spins, and are converged to about 5%, except beside narrow peaks and in dips. Those at the Fermi level are averaged over about 0.1 eV, so beside a steep edge they take in its tail.", "The rest of the states lies in shells that aren't named, such as most elements' outer s, or in no orbital, as between the atoms. Most metals' empty p shells aren't projected on, so their neighbours' counts and shares take in part of that weight.", "These states are calculated without spin–orbit coupling, which would split Hf 5d and In 5p."], "structure": {"cell": {"a": 3.297, "c": 14.361}, "sites": [["Hf", "2g", 0, 0, 0.3443], ["Hf", "2h", "1/3", "2/3", 0.1726], ["In", "1a", 0, 0, 0], ["Ga", "1d", "1/3", "2/3", 0.5], ["C", "2i", "2/3", "1/3", 0.2576]], "relaxed_in": "r²SCAN", "starting_structure": "a calculated one from the Open Quantum Materials Database"}, "values": {"filled_shells": {"Hf 5d": {"electrons_per_atom": 2.9, "centre_eV": -2.78, "lower_mark_eV": null, "upper_mark_eV": -0.6}, "In 5s": {"electrons_per_atom": 1.1, "centre_eV": -5.45, "lower_mark_eV": -8.2, "upper_mark_eV": -2.2}, "In 5p": {"electrons_per_atom": 2.3, "centre_eV": -2.61, "lower_mark_eV": null, "upper_mark_eV": -0.8}, "Ga 4s": {"electrons_per_atom": 1.2, "centre_eV": -5.88, "lower_mark_eV": -8.1, "upper_mark_eV": -2.9}, "Ga 4p": {"electrons_per_atom": 2.2, "centre_eV": -2.16, "lower_mark_eV": -6.4, "upper_mark_eV": -0.7}, "C 2p": {"electrons_per_atom": 3.3, "centre_eV": -3.57, "lower_mark_eV": -5.2, "upper_mark_eV": -2.3}}, "states_at_the_fermi_level_per_eV_per_atom": 0.24, "mean_states_per_eV_per_atom_in_ranges_from_the_fermi_level": {"−1.5 to 0 eV": 0.55, "−0.3 to 0 eV": 0.28, "0 to 0.3 eV": 0.24, "0 to 1.5 eV": 0.3}, "shares_at_the_fermi_level_percent": {"Hf 5d": 78, "Ga 4p": 6, "In 5p": 6, "C 2p": 3, "In 5s": 1, "Ga 4s": 1, "the rest": 4}, "states_at_the_fermi_level_per_eV_per_atom_of_its_element": {"Hf 5d": 0.38, "In 5s": 0.028, "In 5p": 0.11, "Ga 4s": 0.024, "Ga 4p": 0.12, "C 2p": 0.032}}, "ground_state": {"method": "r²SCAN", "program": "our DFT code", "energy_above_hull_meV_per_atom": 21, "magnetic_order": "none"}, "notes_on_the_results": {"notes": ["Part of Hf 5d lies far down, among the s bands, which pull its lower mark down to −8.0 eV, so that isn't given as a value.", "Part of In 5p lies far down, among the s bands, which pull its lower mark down to −6.8 eV, so that isn't given as a value.", "Within 1.5 eV of the Fermi level the density of states, per eV and atom and averaged over about 0.1 eV, is highest (1.05) at −1.35 eV. It stays above half of that from −1.83 to −0.83 eV, which reaches beyond those 1.5 eV. Within 1.5 eV of the Fermi level it is lowest (0.23) at +0.30 eV."]}, "run_times": {"this_property": ["Our DFT code, r²SCAN single point with density of states (8 atoms, 432 k-points, 2,645-point k-mesh for the density of states): 68 s on 4 vCPUs (AMD EPYC)."]}}